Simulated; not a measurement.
{"formula": "Mn5Fe5Si6", "space_group": "Amm2", "property": "Bader charges", "method": {"name": "r²SCAN, with Bader's analysis of the density", "program": "our DFT code", "known_error": "In our tests on over 100 crystals, our DFT code's and VASP's mean charges of an element differed by 0.01 e in the median, and by about 0.3 e at most, in perchlorates, where our DFT code's match a calculation with all the electrons."}, "notes": ["Sites are numbered by element in the order of the structure's list, and are given only where an element's atoms differ by 0.05 e or more.", "A Bader charge is not an oxidation state: in a salt it's usually smaller, and in an alloy it also counts how the atoms share the space.", "Our own script averages the atoms' charges, and gives any maximum of the density on a bond between two like atoms of a non-metal or metalloid to those atoms.", "Electrons between the atoms, as in an electride, count as an atom's unless the density has a maximum there.", "The remaining notes are on the crystal's structure and ground state.", "r²SCAN puts the magnetic metals Cr, Fe and Co too low in energy beside many of their compounds, so one that has been made can seem unstable, most of all where that element is among its competing phases.", "r²SCAN can give a metal moments that are too large, or that the real one lacks, and can choose the wrong order."], "values": {"mean_charges_e": {"Mn": 0.28, "Fe": 0.22, "Si": -0.42}, "charges_of_unlike_sites_e": {"Mn1": 0.58, "Mn2": 0.21, "Fe1": 0.34, "Fe2": 0.16, "Fe3": 0.22, "Si1": -0.42, "Si2": -0.46, "Si3": -0.42, "Si4": -0.4}, "mean_basin_volumes_Å3": {"Mn": 10.4, "Fe": 11.9, "Si": 13.4}}, "structure": {"cell": {"a": 4.766, "b": 12.017, "c": 6.709}, "sites": [["Mn", "2a", 0, 0, 0], ["Mn", "8f", 0.2496, 0.165, 0.2717], ["Fe", "2b", 0.5, 0, 0.5679], ["Fe", "4d", 0, 0.1266, 0.6441], ["Fe", "4e", 0.5, 0.1225, 0.8978], ["Si", "2a", 0, 0, 0.3781], ["Si", "2b", 0.5, 0, 0.1772], ["Si", "4d", 0, 0.1993, 0.9676], ["Si", "4e", 0.5, 0.2002, 0.5738]], "relaxed_in": "r²SCAN", "starting_structure": "a calculated one from the Alexandria database"}, "ground_state": {"method": "r²SCAN", "program": "our DFT code", "energy_above_hull_meV_per_atom": 93, "magnetic_order": "ferromagnetic"}, "notes_on_the_results": {"notes": ["The remaining notes are on the crystal's structure and ground state.", "Another structure of this formula, one from the Materials Project in space group Amm2 too but with its atoms arranged differently, lies 83 meV per atom below the crystal."]}, "run_times": {"this_property": ["Our DFT code, r²SCAN single point with Bader charges (16 atoms, 480 k-points, spin-polarised): 1.7 min on 16 vCPUs (AMD EPYC)."]}}